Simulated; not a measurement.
{"formula": "Co3PtAl4", "space_group": "P4/mmm", "property": "optical response and colour of a metal", "method": {"name": "r²SCAN", "program": "dft", "known_error": "In our tests on 21 metals, its reflectance near 633 nm missed the measured one by 4 percentage points in the median, but by 19 to 28 in copper, TiN and AuAl₂, and in an earlier test by 38 in VN."}, "notes": ["The spectrum is that of independent particles, without local fields or spin–orbit coupling. The free electrons' damping isn't calculated, but taken as 0.1 eV. The transitions between bands are smeared by 0.1 eV, and their lifetimes, which would smooth peaks and dips, are left out.", "A reflectance is a flat surface's at normal incidence, and the colour is that of its mirror reflection in daylight. They and ε are means over polarisations. The film is free-standing and has that mean ε, and the sunlight is AM1.5G. The sphere is far smaller than the wavelength, and a value for a range is a mean over photon energy.", "These are the figures of the magnetic order that is given, and can change much with that order. The plasma energy and colour can be far off if the moments are false. Its magnetic order, with its orbitals, has less symmetry than the structure, and so adds to any difference between polarisations. Domains, or warmth, would average that part out.", "The lowest plasmon is taken as the first energy at which ε₁ rises through zero with an ε₂ under 2, or under 5 if that zero is sharp. The strongest peak of energy loss can lie far higher. Over 8 eV ε₁ often grazes zero, so the plasmon can be many eV wide, and another zero could have counted. Its energy hasn't been tested against measurement.", "The remaining notes are on the crystal's structure and ground state.", "r²SCAN puts the magnetic metals Cr, Fe and Co too low in energy beside many of their compounds, so one that has been made can seem unstable, most of all where that element is among its competing phases.", "r²SCAN can give a metal moments that are too large, or that the real one lacks, and can choose the wrong order."], "caution": "The crystal's structure or ground state is in some doubt; see the notes after the results.", "structure": {"cell": {"a": 2.889, "c": 11.72}, "sites": [["Pt", "1a", 0, 0, 0], ["Co", "1b", 0, 0, 0.5], ["Co", "2g", 0, 0, 0.2572], ["Al", "2h", 0.5, 0.5, 0.1429], ["Al", "2h", 0.5, 0.5, 0.3806]], "relaxed_in": "r²SCAN", "starting_structure": "a guess, made by putting other elements into a known structure and scaling its cell"}, "values": {"unscreened_plasma_energy_of_free_electrons_eV": 4.48, "polarisation_of_plasmon_and_onset": "across c", "lowest_plasmon_eV": 20.03, "interband_onset_eV": null, "reflectance_percent": {"450 nm": 39, "550 nm": 44, "633 nm": 45, "650 nm": 45}, "permittivity_at_633_nm": {"ε1": 1.4, "ε2": 13}, "interband_ε2": {"0.5 eV": 47, "0.75 eV": 27, "1 eV": 20, "1.25 eV": 18, "1.5 eV": 15, "2 eV": 13, "3 eV": 10, "5 eV": 8.7}, "colour_CIELAB": {"L*": 72, "a*": -1, "b*": 5, "C*": 5}, "sunlight_absorbed_by_an_opaque_piece_percent": 46, "daylight_through_a_10_nm_film_percent": 34, "width_of_hyperbolic_range_eV": null, "absorption_of_a_small_sphere_in_water_um2_per_um3": {"400 to 700 nm": 19, "700 to 1350 nm": 7.8}, "mean_interband_ε2_from_800_to_2500_nm": 23}, "ground_state": {"method": "r²SCAN", "program": "dft", "energy_above_hull_meV_per_atom": 33, "magnetic_order": "antiferromagnetic"}, "notes_on_the_results": {"notes": ["The free electrons' plasma energy is 4.48 eV (4.5 across c and 4.4 along c). The plasmon is given for light polarised across c, where the crystal conducts best. That polarisation's ε₁ first rises through zero at 1.78 eV, but with an ε₂ of 14 that is too damped to count as a plasmon. The lowest zero that is sharp, or has little loss, is the plasmon at 20.03 eV.", "For light polarised across c, the ε₂ of the transitions between bands is already over 1 at 0.3 eV, the lowest energy that is looked at, so no onset is given. A clear window, in which it stays under 1 just above the plasmon, is looked for only where the plasmon lies under 5 eV.", "At 633 nm, by axis, ε is 0.59 + 13i across c and 2.9 + 12i along c. Depending on the polarisation, it reflects 46% across c and 41% along c, a contrast of 6 points by the unrounded values.", "The absorption of a small sphere of it in water has no strong, clear peak between 0.5 and 5 eV, but rises to 42 μm² per μm³ by 5 eV. The sphere's plasmon needs ε₁ near −3.5 and a small ε₂.", "From 0.98 eV to 2.13 eV, ε₁ is negative for one polarisation and positive for another, and that is the widest of several such stretches. But to count as hyperbolic it has to be larger in size than ε₂ in both, and no such range is 0.05 eV wide. Within that stretch it comes nearest at 1.80 eV, where ε is 0.09 + 14i across c and −0.12 + 11i along c.", "The order of its spins splits polarisations that the structure makes alike, so its contrast between polarisations and any hyperbolic range may owe something to that order, and aren't given as values.", "The remaining notes are on the crystal's structure and ground state.", "In its magnetic order, a distortion strains the crystal by up to 2.1%, which is averaged out in the structure that is given."]}, "run_times": {"this_property": ["r²SCAN single point with independent-particle optics (16 atoms, 432 k-points, 216-point k-mesh for the optics, 188 bands, k·p interpolation between the k-points, spin-polarised): 3.1 min on 16 vCPUs (Intel Xeon)."]}}